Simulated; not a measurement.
{"formula": "K5AgCl6", "space_group": "C2/m", "property": "refractive index and optical absorption", "method": {"name": "r²SCAN+rVV10 by independent particles, moved to HSE06's gap, without excitons, local fields, phonons or spin–orbit coupling", "program": "dft", "known_error": "In our tests on 54 crystals with direct gaps over 1.2 eV, it missed the refractive index measured below the gap by 3% on average, while Abbe numbers were about a quarter too high, and absorption near the edge was often only half the measured."}, "notes": ["The onsets rest on HSE06's gap, which is too narrow in such halides, and leave out excitons, which lower a real edge and so take back part of that error. In our tests on five, that gap lay from 1.5 eV under the measured edge of absorption to 0.3 above it.", "The remaining notes are on the crystal's structure and ground state.", "r²SCAN+rVV10 puts Cu's and Ag's filled d levels too high, so such a compound's gap is typically 1 to 2 eV too narrow, and can close."], "structure": {"cell": {"a": 7.469, "b": 12.961, "c": 7.455, "beta": 109.49}, "sites": [["K", "2a", 0, 0, 0], ["K", "4g", 0, 0.3308, 0], ["K", "4h", 0, 0.1664, 0.5], ["Ag", "2d", 0, 0.5, 0.5], ["Cl", "4i", 0.2692, 0, 0.735], ["Cl", "8j", 0.2628, 0.1574, 0.2609]], "relaxed_in": "r²SCAN+rVV10", "starting_structure": "a calculated one from the Alexandria database"}, "values": {"refractive_index_at_long_wavelengths": 1.61, "electronic_permittivity": 2.58, "refractive_index_at_589_nm": 1.62, "birefringence_at_long_wavelengths": 0.003, "birefringence_at_589_nm": 0.003, "abbe_number": 47, "onset_of_direct_absorption_at_1_per_μm_eV": 6.15, "onset_above_band_gap_eV": 1.2, "onset_of_direct_absorption_at_10_per_μm_eV": 6.73, "direct_absorption_at_589_nm_per_μm": 0, "efficiency_of_an_ideal_solar_cell_0.5_μm_thick_by_direct_absorption_percent": 0.0}, "ground_state": {"method": "r²SCAN+rVV10", "program": "dft", "energy_above_hull_meV_per_atom": 25, "magnetic_order": "none"}, "notes_on_the_results": {"notes": ["Every transition is moved up by 1.08 eV, which makes the least direct gap 5.01 eV, as in HSE06. The band gap in HSE06 is 4.95 eV, and without phonons nothing is absorbed between the two.", "The transition across r²SCAN+rVV10's least direct gap, at Γ, is forbidden or nearly so: its Kane energy 2|p|²/m is under 0.01 eV. The first transition at that point whose mean Kane energy is 1 eV or more lies 1.16 eV higher.", "Direct absorption that is under 1 per μm, but can still matter in a thick piece, begins at the least direct gap of 5.01 eV.", "Some polarisation reaches 1 per μm at 5.88 eV, and at 6.18 eV all of them do, a spread of 0.30 eV. The first polarisation lies along c and the last at 26° from a, 46° apart. In between, the strongest absorption falls back to 1.1 per μm, at 6.00 eV.", "Up to 12 eV, the mean ε₂, smoothed by 0.1 eV, has peaks of 2.4 at 7.4 eV and 3.4 at 10.4 eV."]}, "run_times": {"this_property": ["HSE06 single point with band energies (12 atoms, 3×3×3 k-mesh, bands at 6 k-points): 17 s on 16 vCPUs (Intel Xeon).", "r²SCAN+rVV10 single point with independent-particle optics (12 atoms, 60 k-points, 30-point k-mesh for the optics, 114 bands, k·p interpolation between the k-points): 82 s on 4 vCPUs (Intel Xeon).", "r²SCAN+rVV10 single point with independent-particle optics (12 atoms, 60 k-points, 1 k-point for the optics, 30 empty bands): 38 s on 4 vCPUs (Intel Xeon).", "Together these used 13 vCPU-minutes."]}}